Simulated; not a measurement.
{"formula": "C12H8FN3", "space_group": "P-1", "property": "band gap", "method": {"name": "HSE06, without phonons or spin–orbit coupling, but for the values that name the coupling", "program": "dft", "known_error": ""}, "notes": ["HSE06's band edges were sought on its k-mesh, at points where the ground state's bands lie at or near their edges, and where its own levels pointed to a narrower gap. So a place that symmetry doesn't fix is usually taken from those bands, and is only rough.", "Coordinates of k are in the reciprocal axes of the conventional cell."], "values": {"band_gap_eV": 3.24, "gap_type": "indirect, but nearly direct", "valence_top_at": "near k = (0.22, 0.06, 0.25)", "conduction_bottom_at": "zone-boundary point k = (0, 0, 0.5)", "least_direct_gap_eV": 3.26, "least_direct_gap_at": "zone-boundary point k = (0, 0, 0.5)", "band_gap_with_spin_orbit_eV": 3.24}, "structure": {"cell": {"a": 6.677, "b": 6.936, "c": 11.072, "alpha": 79, "beta": 82.51, "gamma": 63.79}, "sites": [["C", "2i", 0.0234, 0.2056, 0.1298], ["C", "2i", 0.0248, 0.1979, 0.3813], ["C", "2i", 0.0801, 0.2164, 0.0041], ["C", "2i", 0.1447, 0.8293, 0.6689], ["C", "2i", 0.1486, 0.8258, 0.7931], ["C", "2i", 0.1948, 0.2276, 0.3086], ["C", "2i", 0.1947, 0.2325, 0.1808], ["C", "2i", 0.3209, 0.6661, 0.2441], ["C", "2i", 0.3833, 0.2753, 0.8746], ["C", "2i", 0.4001, 0.2895, 0.6703], ["C", "2i", 0.4084, 0.6756, 0.3485], ["C", "2i", 0.4272, 0.689, 0.1294], ["H", "2i", 0.0081, 0.2024, 0.9266], ["H", "2i", 0.0214, 0.193, 0.48], ["H", "2i", 0.1707, 0.6402, 0.2524], ["H", "2i", 0.2738, 0.8549, 0.607], ["H", "2i", 0.2802, 0.8451, 0.8301], ["H", "2i", 0.3251, 0.2458, 0.3475], ["H", "2i", 0.3336, 0.6575, 0.44], ["H", "2i", 0.3696, 0.6769, 0.0457], ["N", "2i", 0.2683, 0.2487, 0.9881], ["N", "2i", 0.2957, 0.2645, 0.776], ["N", "2i", 0.3434, 0.259, 0.0931], ["F", "2i", 0.3095, 0.2785, 0.5716]], "relaxed_in": "r²SCAN+rVV10", "starting_structure": "a measured one from the Crystallography Open Database"}, "ground_state": {"method": "r²SCAN+rVV10", "program": "dft", "energy_above_hull_meV_per_atom": 285, "band_gap_eV": 2.56, "magnetic_order": "none"}, "notes_on_the_results": {"notes": ["At their nearest, the two edges' k-points lie 0.27 Å⁻¹ apart.", "Spin–orbit coupling doesn't change the gap in r²SCAN on this structure, and so is taken not to change HSE06's."]}, "run_times": {"this_property": ["HSE06 single point with band energies (48 atoms, 24 k-points, bands at 5 k-points): 32 s on 32 vCPUs (Intel Xeon).", "r²SCAN single point, 2 runs (48 atoms): 10 s (24 k-points) and 17 s (108 k-points) on 16 vCPUs (Intel Xeon).", "r²SCAN single point with band energies, 2 runs (48 atoms, 24 k-points): 12 s (bands at 22 k-points) and 19 s (bands at 88 k-points) on 16 vCPUs (Intel Xeon).", "r²SCAN+SOC single point with band energies (48 atoms, 24 k-points, with a search for the band edges over many further k-points): 33 s on 16 vCPUs (Intel Xeon).", "Together these used 41 vCPU-minutes.", "Of these, the runs added for a study of the band edges with spin–orbit coupling (methods run: r²SCAN, r²SCAN+SOC) used 24 vCPU-minutes.", "A calculation may also rest on runs that weren't added for it."]}}